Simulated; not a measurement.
{"material": "amorphous SiO₂/largely crystalline HfO₂ with an oxide layer of 75% Yb and 25% Ta", "family": "dipole layers between amorphous silica and largely crystalline hafnia", "design": {"dopant": "Yb", "codopant": "Ta", "share": 25}, "added_cations_1e14_per_cm2": {"Ta": 1.81, "Yb": 5.44}, "method": "Learned potentials made this structure. NEP89 quenched the two films, and PET-MAD relaxed them, and then, with every mass set to 25 u, melted the middle of the stack at 5000 K, held it at 3200 K for 4.5 ps, cooled it to 1400 K in 9 ps and then to 100 K, and relaxed it. r²SCAN in VASP at 420 eV (PAW, Γ point, dipole correction) then relaxed it for up to 12 steps, towards 0.12 eV/Å. Atoms tagged 0 stayed where the potentials put them, and those tagged 2 moved as one body. A threshold shift is the vacuum step of a blank, which is the same stack with a layer of HfO₂, less this stack's. The learned potential is poor for open 4f shells, so it melted Lu in place of Yb, and only the DFT relaxation tells the two apart. There Yb is trivalent, with its 4f electrons held in the core, so their levels are left out of the gap. Our DFT code has no PAW file of Eu, Gd or Yb with 4f in the core, so VASP calculated these cells. The undoped ones are our DFT code's.", "check_against_measurements": "This method missed its check: for six elements, differences between mean shifts were 0.32 V off, where 0.25 was allowed and predicting no change gives 0.44. That supports a large change's direction, and not its size. The other quantities are unchecked. No measured shift was compared for Yb.", "limits": "There is no silicon channel, gate metal or fixed charge, and the layer was put at the interface by hand. The potentials have no explicit long-range electrostatics. PET-MAD's energies favour large dipoles more than r²SCAN's do, so it probably exaggerates differences between layers. The slab's free faces can set its gap. The melt's height is fixed by an assumed volume for each oxide, which the added thickness mostly repeats.", "note": "This is one small glass. Its step scatters from glass to glass by 0.6 to 1.2 V, depending on the layer, so only the mean of many is a prediction. A state's shares are of its weight inside VASP's PAW spheres, and another division would give other shares.", "zero_of_the_shifts": "The blank only adds HfO₂ to HfO₂, which should shift nothing, yet its vacuum step lies 0.26 ± 0.05 V from that of the stack with no layer, for an unknown cause. So the zero of these shifts is unsure by about that much, and those from the blank were mostly more negative than the measured ones.", "threshold_shift_of_all_cells_V": {"mean": 0.003, "standard_error": 0.075, "cells": 128, "mean_from_the_stack_with_no_layer": 0.268}, "r2SCAN": {"vacuum_step_hafnia_less_silica_eV": -1.455, "slab_gap_eV": 3.843, "highest_filled_state_shares": {"O": 0.9, "Si": 0.0, "Hf": 0.0, "Yb": 0.09, "Ta": 0.0}, "lowest_empty_state_shares": {"O": 0.14, "Si": 0.0, "Hf": 0.43, "Yb": 0.03, "Ta": 0.4}, "threshold_shift_V": -0.469, "largest_force_left_eV_per_angstrom": 0.138, "dopants": {"Ta": {"effective_coordination_number": 5.41, "oxygen_bond_angstrom": 1.981, "share_of_its_oxygens_on_Si": 0.25, "share_of_its_oxygens_on_Hf": 0.67}, "Yb": {"effective_coordination_number": 5.41, "oxygen_bond_angstrom": 2.215, "share_of_its_oxygens_on_Si": 0.38, "share_of_its_oxygens_on_Hf": 0.58}}, "Si_O_Si_bridges": 42, "oxygens_on_one_Si": 12, "O_O_bonds": 0}, "structure_from_the_learned_potentials": {"cell_angstrom": [10.5, 10.5, 29.0], "elements": "O O O O O Si O Si O O O O Si O Si O Si O Si O O O O Si O Si Si Si O Si O O O Si O Si Si O Si Si O O Si O O Si O Si O O O O O O O Si Si O O O O Si O O O O O O Si O O Si O O O O Hf O Hf Hf Hf Hf O O O O O O O Hf O O O O O O Hf O Hf Hf O O O O O O Hf O O O O Hf O Hf O O O Hf O Hf O O O O Hf O O O O O Hf Hf Hf O O Hf Hf O O Hf O Hf Hf Hf O O Yb O O O O Ta Yb O Yb Yb O O Yb O O Yb Ta O O O", "tags": "1110100010101001100111111110100100011111110100100011001110100000010000101121112222212122212111212212111121221121212122222211221222121111121121121111111111111111111111", "positions_angstrom": [[4.166, 3.645, 12.107], [2.272, 7.788, 9.824], [6.319, 5.239, 11.852], [7.817, 4.798, 7.921], [7.782, 3.241, 17.864], [1.522, 1.25, 6.17], [5.402, 3.393, 7.664], [4.64, 0.647, 6.301], [5.926, 2.182, 13.099], [2.52, 8.545, 5.35], [4.203, 4.705, 9.694], [1.077, 5.396, 6.651], [4.668, 0.199, 9.386], [9.558, 6.74, 7.882], [8.636, 4.002, 6.765], [9.507, 0.842, 9.102], [1.304, 8.269, 11.041], [3.071, 0.876, 6.056], [10.462, 2.067, 8.524], [5.64, 9.47, 9.826], [2.233, 8.767, 12.265], [7.497, 6.542, 9.785], [3.984, 0.3, 12.886], [10.004, 5.706, 11.455], [8.222, 9.41, 10.346], [2.962, 9.653, 13.438], [6.757, 9.303, 10.976], [1.106, 8.886, 6.067], [8.656, 6.358, 12.213], [4.436, 5.568, 5.669], [0.708, 10.421, 5.607], [0.424, 2.675, 9.964], [4.964, 9.688, 5.668], [10.241, 6.297, 6.463], [1.336, 2.779, 5.564], [7.628, 8.645, 16.357], [3.49, 4.78, 11.17], [7.272, 7.22, 15.59], [5.258, 1.006, 12.184], [9.504, 10.445, 10.489], [3.514, 6.153, 11.987], [9.662, 5.263, 9.943], [2.011, 4.146, 6.197], [9.323, 0.719, 11.87], [1.316, 8.785, 7.694], [4.153, 4.334, 8.149], [1.36, 2.341, 12.62], [5.995, 3.208, 6.14], [0.04, 7.7, 5.685], [4.352, 5.691, 7.29], [0.542, 6.927, 11.57], [0.306, 9.424, 10.526], [7.597, 3.036, 6.034], [9.241, 5.176, 5.795], [3.134, 10.168, 9.314], [0.89, 3.283, 11.403], [7.206, 6.486, 11.378], [9.753, 3.099, 7.506], [6.558, 7.897, 11.775], [5.626, 4.54, 5.275], [3.855, 8.33, 7.589], [4.02, 8.399, 5.959], [4.667, 7.1, 5.223], [5.421, 1.825, 5.536], [1.115, 1.322, 7.715], [4.517, 5.056, 14.531], [2.792, 3.655, 7.55], [5.012, 0.698, 7.886], [2.661, 8.774, 8.611], [3.067, 4.83, 5.155], [4.872, 1.285, 10.602], [8.626, 5.834, 8.851], [0.731, 5.754, 18.148], [1.776, 10.428, 14.219], [2.248, 2.047, 23.844], [6.525, 10.428, 12.157], [3.918, 9.694, 19.664], [7.22, 8.619, 17.953], [7.498, 8.444, 23.417], [2.246, 5.858, 22.322], [0.497, 8.445, 23.419], [0.498, 3.194, 23.419], [7.498, 6.971, 22.029], [9.233, 0.446, 20.16], [0.497, 9.696, 21.834], [2.194, 8.297, 20.054], [0.498, 1.723, 22.029], [5.749, 7.299, 23.843], [0.498, 4.446, 21.836], [4.006, 4.278, 19.751], [9.245, 9.738, 23.79], [2.33, 5.718, 20.119], [0.757, 6.334, 14.442], [7.256, 4.342, 14.252], [9.246, 2.047, 23.843], [9.309, 8.447, 19.682], [3.998, 8.444, 23.42], [7.496, 1.722, 22.029], [2.145, 1.687, 18.306], [5.747, 5.858, 22.321], [7.402, 0.799, 18.306], [9.257, 3.145, 20.028], [3.623, 3.064, 17.883], [4.048, 8.158, 18.398], [2.247, 7.298, 23.845], [5.707, 5.447, 20.285], [5.746, 0.609, 22.318], [9.247, 7.297, 23.844], [5.757, 10.317, 20.215], [3.602, 8.536, 14.378], [3.995, 4.444, 21.838], [0.514, 9.484, 19.642], [7.497, 9.695, 21.833], [0.515, 4.31, 19.713], [3.995, 9.694, 21.836], [9.294, 5.629, 20.133], [2.245, 9.739, 23.793], [2.247, 0.609, 22.32], [0.498, 6.972, 22.03], [9.247, 0.609, 22.318], [5.747, 2.048, 23.844], [5.747, 4.49, 23.795], [7.439, 5.811, 18.251], [4.156, 0.674, 18.282], [7.497, 3.194, 23.419], [3.998, 1.722, 22.03], [2.204, 3.142, 19.932], [3.997, 6.97, 22.033], [7.495, 4.445, 21.836], [2.244, 4.489, 23.796], [7.469, 4.462, 19.69], [9.248, 5.858, 22.32], [7.603, 9.725, 19.605], [9.357, 5.55, 16.161], [3.943, 5.544, 18.164], [0.811, 5.241, 16.099], [1.345, 1.865, 14.585], [9.247, 4.487, 23.792], [2.18, 0.378, 20.001], [5.746, 2.023, 17.919], [5.748, 9.74, 23.792], [9.212, 1.868, 18.55], [3.804, 4.469, 16.416], [3.997, 3.193, 23.42], [1.198, 8.376, 17.809], [1.99, 1.126, 16.4], [0.463, 9.795, 16.052], [7.386, 9.976, 15.503], [0.194, 0.35, 18.102], [2.594, 6.233, 16.301], [9.77, 9.076, 14.124], [2.523, 7.073, 18.536], [7.311, 4.925, 16.314], [9.305, 8.377, 16.544], [9.224, 6.902, 18.235], [8.589, 0.24, 13.81], [10.055, 1.258, 15.075], [5.723, 3.023, 19.584], [9.21, 7.112, 14.436], [2.016, 3.712, 15.502], [0.427, 3.007, 18.035], [2.912, 6.664, 13.902], [5.697, 4.125, 13.27], [5.602, 3.469, 16.449], [10.303, 4.296, 12.163], [1.969, 4.354, 10.881]]}, "structure_after_r2SCAN": {"cell_angstrom": [10.5, 10.5, 29.0], "elements": "O O O O O Si O Si O O O O Si O Si O Si O Si O O O O Si O Si Si Si O Si O O O Si O Si Si O Si Si O O Si O O Si O Si O O O O O O O Si Si O O O O Si O O O O O O Si O O Si O O O O Hf O Hf Hf Hf Hf O O O O O O O Hf O O O O O O Hf O Hf Hf O O O O O O Hf O O O O Hf O Hf O O O Hf O Hf O O O O Hf O O O O O Hf Hf Hf O O Hf Hf O O Hf O Hf Hf Hf O O Yb O O O O Ta Yb O Yb Yb O O Yb O O Yb Ta O O O", "tags": "1110100010101001100111111110100100011111110100100011001110100000010000101121112222212122212111212212111121221121212122222211221222121111121121121111111111111111111111", "positions_angstrom": [[4.162, 3.614, 12.08], [2.265, 7.774, 9.805], [6.306, 5.192, 11.681], [7.817, 4.798, 7.921], [7.82, 3.205, 17.483], [1.522, 1.25, 6.17], [5.402, 3.393, 7.664], [4.64, 0.647, 6.301], [5.984, 2.148, 13.033], [2.52, 8.545, 5.35], [4.237, 4.683, 9.688], [1.077, 5.396, 6.651], [4.68, 0.179, 9.367], [9.558, 6.74, 7.882], [8.636, 4.002, 6.765], [9.515, 0.833, 9.085], [1.306, 8.261, 11.021], [3.071, 0.876, 6.056], [10.462, 2.067, 8.524], [5.646, 9.435, 9.795], [2.296, 8.679, 12.239], [7.506, 6.596, 9.734], [3.971, 0.324, 12.793], [10.009, 5.682, 11.422], [8.247, 9.392, 10.34], [2.938, 9.708, 13.361], [6.769, 9.272, 10.938], [1.106, 8.886, 6.067], [8.64, 6.32, 12.14], [4.436, 5.568, 5.669], [0.708, 10.421, 5.607], [0.43, 2.708, 9.929], [4.964, 9.688, 5.668], [10.241, 6.297, 6.463], [1.336, 2.779, 5.564], [7.532, 8.616, 16.125], [3.518, 4.777, 11.143], [7.234, 7.188, 15.338], [5.275, 1.001, 12.122], [9.511, 10.452, 10.472], [3.586, 6.16, 11.928], [9.637, 5.213, 9.931], [2.011, 4.146, 6.197], [9.286, 0.802, 11.8], [1.316, 8.785, 7.694], [4.153, 4.334, 8.149], [1.427, 2.308, 12.492], [5.995, 3.208, 6.14], [0.04, 7.7, 5.685], [4.352, 5.691, 7.29], [0.506, 6.933, 11.512], [0.333, 9.461, 10.567], [7.597, 3.036, 6.034], [9.241, 5.176, 5.795], [3.14, 10.157, 9.326], [0.927, 3.297, 11.347], [7.192, 6.467, 11.311], [9.753, 3.099, 7.506], [6.572, 7.876, 11.758], [5.626, 4.54, 5.275], [3.855, 8.33, 7.589], [4.02, 8.399, 5.959], [4.667, 7.1, 5.223], [5.421, 1.825, 5.536], [1.115, 1.322, 7.715], [4.654, 5.156, 14.396], [2.792, 3.655, 7.55], [5.012, 0.698, 7.886], [2.661, 8.774, 8.611], [3.067, 4.83, 5.155], [4.921, 1.286, 10.546], [8.626, 5.834, 8.851], [0.757, 5.706, 17.832], [1.649, 10.452, 13.975], [2.3, 1.988, 23.463], [6.523, 10.4, 12.112], [3.981, 9.658, 19.297], [7.126, 8.584, 17.714], [7.55, 8.386, 23.036], [2.298, 5.799, 21.941], [0.549, 8.387, 23.039], [0.55, 3.135, 23.038], [7.55, 6.913, 21.648], [9.294, 0.425, 19.79], [0.549, 9.637, 21.454], [2.235, 8.266, 19.697], [0.55, 1.664, 21.649], [5.8, 7.241, 23.462], [0.55, 4.387, 21.456], [4.078, 4.233, 19.397], [9.297, 9.68, 23.41], [2.4, 5.678, 19.759], [0.778, 6.518, 14.281], [7.392, 4.328, 13.983], [9.298, 1.988, 23.462], [9.343, 8.441, 19.331], [4.05, 8.386, 23.04], [7.548, 1.663, 21.648], [2.213, 1.66, 18.008], [5.798, 5.799, 21.94], [7.463, 0.77, 17.961], [9.294, 3.1, 19.635], [3.696, 3.026, 17.574], [4.078, 8.141, 18.016], [2.299, 7.239, 23.465], [5.756, 5.395, 19.924], [5.798, 0.55, 21.938], [9.299, 7.239, 23.464], [5.799, 10.323, 19.862], [3.572, 8.672, 14.391], [4.047, 4.385, 21.457], [0.553, 9.445, 19.293], [7.549, 9.636, 21.452], [0.547, 4.248, 19.358], [4.047, 9.636, 21.455], [9.352, 5.576, 19.788], [2.297, 9.681, 23.413], [2.298, 0.55, 21.939], [0.549, 6.914, 21.649], [9.299, 0.551, 21.937], [5.799, 1.99, 23.463], [5.798, 4.431, 23.415], [7.485, 5.772, 17.947], [4.205, 0.644, 17.952], [7.549, 3.135, 23.039], [4.049, 1.663, 21.65], [2.251, 3.109, 19.581], [4.049, 6.912, 21.652], [7.547, 4.386, 21.455], [2.296, 4.43, 23.415], [7.508, 4.393, 19.332], [9.299, 5.8, 21.94], [7.646, 9.716, 19.273], [9.367, 5.545, 15.884], [4.028, 5.503, 17.828], [0.817, 5.271, 15.807], [1.27, 1.876, 14.435], [9.298, 4.429, 23.412], [2.24, 0.324, 19.653], [5.798, 1.962, 17.549], [5.8, 9.681, 23.412], [9.266, 1.828, 18.156], [3.817, 4.423, 16.13], [4.049, 3.135, 23.04], [1.17, 8.308, 17.473], [2.094, 1.139, 16.102], [0.433, 9.738, 15.786], [7.25, 9.95, 15.286], [0.272, 0.322, 17.77], [2.622, 6.212, 16.046], [9.677, 9.158, 13.924], [2.574, 7.03, 18.192], [7.313, 4.907, 16.024], [9.224, 8.394, 16.3], [9.268, 6.855, 17.942], [8.486, 0.323, 13.698], [9.989, 1.286, 15.0], [5.79, 2.994, 19.195], [9.19, 7.18, 14.238], [2.012, 3.747, 15.203], [0.487, 2.964, 17.695], [2.974, 6.787, 13.808], [5.75, 4.106, 13.154], [5.616, 3.371, 16.063], [10.352, 4.295, 12.157], [1.986, 4.395, 10.84]]}, "run_times": ["melt and quench of 2 cells with the learned potential PET-MAD, 64 runs (166 atoms): 2,061 to 5,567 s each on 4 vCPUs (AMD EPYC, Intel Xeon).", "r²SCAN relaxation in VASP, 128 runs (166 atoms): 935 to 7,889 s each on 16 vCPUs (AMD EPYC, Intel Xeon).", "HSE06 single point in VASP, 4 runs (166 atoms): 1,552 to 1,945 s each on 16 vCPUs (AMD EPYC)."]}